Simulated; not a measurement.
{"formula": "Zr2Rh5Si3", "space_group": "Cmc2_1", "property": "Bader charges", "method": {"name": "r²SCAN, with Bader's analysis of the density", "program": "our DFT code", "known_error": "In our tests on over 100 crystals, our DFT code's and VASP's mean charges of an element differed by 0.01 e in the median, and by about 0.3 e at most, in perchlorates, where our DFT code's match a calculation with all the electrons."}, "notes": ["Sites are numbered by element in the order of the structure's list, and are given only where an element's atoms differ by 0.05 e or more.", "A Bader charge is not an oxidation state: in a salt it's usually smaller, and in an alloy it also counts how the atoms share the space.", "Our own script averages the atoms' charges, and gives any maximum of the density on a bond between two like atoms of a non-metal or metalloid to those atoms.", "Electrons between the atoms, as in an electride, count as an atom's unless the density has a maximum there."], "structure": {"cell": {"a": 3.913, "b": 23.571, "c": 6.471}, "sites": [["Zr", "4a", 0, 0.0204, 0], ["Zr", "4a", 0, 0.3246, 0.0273], ["Rh", "4a", 0, 0.0979, 0.367], ["Rh", "4a", 0, 0.2076, 0.2477], ["Rh", "4a", 0, 0.2085, 0.8301], ["Rh", "4a", 0, 0.3728, 0.5327], ["Rh", "4a", 0, 0.4444, 0.1639], ["Si", "4a", 0, 0.1121, 0.7575], ["Si", "4a", 0, 0.2695, 0.5374], ["Si", "4a", 0, 0.4542, 0.7908]], "relaxed_in": "r²SCAN", "starting_structure": "a calculated one from the Alexandria database"}, "values": {"mean_charges_e": {"Zr": 1.73, "Rh": -0.93, "Si": 0.4}, "charges_of_unlike_sites_e": {"Zr1": 1.69, "Zr2": 1.77, "Rh1": -0.99, "Rh2": -0.89, "Rh3": -1.12, "Rh4": -0.48, "Rh5": -1.16, "Si1": 0.26, "Si2": 0.81, "Si3": 0.12}, "mean_basin_volumes_Å3": {"Zr": 12.8, "Rh": 17.6, "Si": 11.8}}, "ground_state": {"method": "r²SCAN", "program": "our DFT code", "energy_above_hull_meV_per_atom": 48, "magnetic_order": "none"}, "run_times": {"this_property": ["Our DFT code, r²SCAN single point with Bader charges (20 atoms, 360 k-points): 65 s on 16 vCPUs (Intel Xeon)."]}}